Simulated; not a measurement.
{"formula": "Rb3TiF7", "space_group": "P4/mbm", "property": "band gap under pressure", "method": {"name": "r²SCAN, from cells of slightly less and more volume with the shape and atoms relaxed, at 0 K", "program": "dft", "known_error": "In our tests of r²SCAN on nine mostly stiff crystals without moments, the gap's dE/d ln V was on average 1.0 eV from the measured one and its dE/dP 7 meV per GPa, though a soft crystal's error per GPa can be many times that."}, "notes": ["The remaining notes are on the crystal's structure and ground state.", "The gap of a halide in r²SCAN is typically 25 to 35% too narrow, by our tests."], "caution": "Some of these results are doubtful; see the notes after them.", "structure": {"cell": {"a": 8.075, "c": 5.949}, "sites": [["Rb", "2a", 0, 0, 0], ["Rb", "4h", 0.1898, 0.6898, 0.5], ["Ti", "2d", 0, 0.5, 0], ["F", "2b", 0, 0, 0.5], ["F", "4g", 0.1636, 0.6636, 0], ["F", "8k", 0.3863, 0.8863, 0.2263]], "relaxed_in": "r²SCAN", "starting_structure": "a measured one from the Crystallography Open Database"}, "values": {"gap_slope_with_pressure_meV_per_GPa": -13.1, "gap_slope_with_log_volume_eV": 0.38, "least_direct_gap_slope_with_log_volume_eV": 0.38, "hydrostatic_bulk_modulus_GPa": 28.7}, "ground_state": {"method": "r²SCAN", "program": "dft", "energy_above_hull_meV_per_atom": 7, "band_gap_eV": 3.68, "magnetic_order": "none"}, "notes_on_the_results": {"notes": ["With 2% less and more volume (steps of 0.02 in ln V), and the shape and atoms relaxed, the pressure changes by +0.61 and −0.54 GPa, which is a bulk modulus of 28.7 GPa. Each 1% of volume changes a by 0.40% and c by 0.20%.", "The r²SCAN gap changes by −7 meV when squeezed and by +8 meV when stretched, so dE/d ln V is 0.38 eV and dE/dP is −13.1 meV per GPa.", "The gap stays direct, so the least direct gap has nearly the same slope.", "A slope of under 1 eV in the volume is within the method's error, so even its sign is unsure."]}, "run_times": {"this_property": ["r²SCAN relaxation in a fixed cell, 5 runs (22 atoms, 175 k-points): from 12 s (1 step) to 41 s (4 steps) on 16 vCPUs (AMD EPYC), summing to 1.7 min.", "r²SCAN single point with band energies, 3 runs (22 atoms, 24 k-points, bands at 21 k-points): 22 s each on 4 vCPUs (AMD EPYC), summing to 66 s.", "Together these used 32 vCPU-minutes."]}}